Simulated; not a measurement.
{"formula": "Ho5Ge3C", "space_group": "P6_3/mcm", "property": "surface energy and work function", "of": {"face": "(1 0 -1 1)", "termination": "half a plane of C, with Ho at 0.14 Å beneath it as cut"}, "method": {"name": "r²SCAN on a slab", "program": "our DFT code", "known_error": "In our r²SCAN tests, work functions were 0.2 eV too low on average and up to 0.7 (37 faces of 16 crystals), and five elements' mean surface energies within 21% of measurement; compounds' are untested."}, "notes": ["The surface stress is rough: in our test on one face of a metal, it went from 0.8 to 1.9 N/m with the mesh and the thickness.", "The cut leaves half of one plane on each side, and a face that ends in a whole plane can have very different values.", "The cut breaks 22.0 Ho–Ge (2.99 to 3.60 Å), 9.8 Ho–Ho (3.22 to 3.72 Å) and 3.7 Ho–C (2.45 Å) bonds per nm², for the two new faces together.", "The slab is bare and stoichiometric. A learned potential (PET-OMat) chose its cut and starting positions, from which r²SCAN relaxed it. A reconstruction may have been missed, and no other thickness was tried.", "The remaining notes are on the crystal's structure and ground state.", "Ho is calculated as trivalent, with its 4f electrons held in the core, so their moment and levels are left out. Its PAW file is pslibrary's, regenerated with an added f projector that was set by agreement with VASP."], "caution": "Some of these results are doubtful; see the notes after them.", "structure": {"cell": {"a": 8.404, "c": 6.45}, "sites": [["Ho", "4d", "1/3", "2/3", 0], ["Ho", "6g", 0.2201, 0, 0.25], ["Ge", "6g", 0.5895, 0, 0.25], ["C", "2b", 0, 0, 0]], "relaxed_in": "r²SCAN", "starting_structure": "a calculated one from the Materials Project", "slab": {"atoms": 108, "thickness_A": 14.5, "surface_cell": {"a": 10.59, "b": 15.92, "gamma": 75.7}}}, "values": {"surface_energy_J_per_m2": 1.17, "work_function_eV": 2.82, "tensile_surface_stress_averaged_over_directions_N_per_m": 0.7, "outer_atoms_move_out_from_slab_middle_A": {"C": -1.66}}, "ground_state": {"method": "r²SCAN", "program": "our DFT code", "energy_above_hull_meV_per_atom": 14, "magnetic_order_without_4f_moments": "none"}, "notes_on_the_results": {"notes": ["Relaxing forms new C–C bonds of 1.33 Å.", "It moves C atoms by up to 2.8 Å, so the values are of a face that has rearranged, and may no longer end as it was cut.", "Another cut of this face gives 1.23 J/m², as the mean of its two sides."]}, "run_times": {"this_property": ["The learned potential PET-OMat, first guess at the structure, which DFT may not use (18 atoms): 9 s on 4 vCPUs (Intel Xeon).", "The learned potential PET-OMat, screening and relaxations of candidate slabs, 3 runs (at most 112 atoms): from 1.9 min (1 face) to 5.2 min (12 faces) on 16 vCPUs (Intel Xeon), summing to 9.0 min.", "Our DFT code, r²SCAN relaxation in a fixed cell, 4 runs (cell with vacuum): from 54 s (36 atoms, 30 k-points, 6 steps) to 5.9 min (108 atoms, 12 k-points, 6 steps) on 16 vCPUs, summing to 14 min.", "Our DFT code, r²SCAN single point, 8 runs: from 27 s (18 atoms, 567 k-points) to 8.3 min (108 atoms, 24 k-points, cell with vacuum) on 16 vCPUs, summing to 22 min.", "Together these used 12 vCPU-hours.", "These runs were for 4 cuts of its faces together."]}}